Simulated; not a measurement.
{"formula": "Pt2Te3", "space_group": "R-3m", "property": "phonon-limited electrical resistivity", "method": {"name": "Harmonic phonons and their coupling to the electrons by linear response in PBEsol, with spin–orbit coupling, and then the Boltzmann equation, whose result our own script scales to the converged plasma energy", "program": "dft", "known_error": "In our tests on 16 heavy metals it gave 0.6 to 1.3 times the measured resistivities, and typically 0.85 times."}, "notes": ["The mesh of phonons stands for a supercell 16 Å wide. The electrons' smearing of 0.4 eV, with which the phonons were calculated, can hide a weak charge-density wave. For the sums over the Fermi surface, the phonons and their coupling were interpolated onto a much denser mesh.", "The resistivity that is given without an axis is the inverse of the conductivity's mean over directions, the mean free path is a mean too, and the plasma energy a root mean square.", "The wire is a square one along the best of three directions at right angles, whose walls scatter every electron diffusely. Wires in other directions may differ: in our two tests on cubic metals, they gave up to 7% more in NiAl, and about twice as much in ReO₃.", "In our tests on 19 superconductors, which were without spin–orbit coupling, λ in PBEsol missed the value inferred from experiment by a factor of 1.4 on average.", "It's in PBEsol since we don't run r²SCAN's linear response with spin–orbit coupling."], "caution": "Some of these results are doubtful; see the notes after them.", "structure": {"cell": {"a": 4.012, "c": 51.682}, "sites": [["Pt", "6c", 0, 0, 0.0514], ["Pt", "6c", 0, 0, 0.1526], ["Te", "6c", 0, 0, 0.255], ["Te", "6c", 0, 0, 0.3585], ["Te", "6c", 0, 0, 0.4626]], "relaxed_in": "r²SCAN+rVV10", "starting_structure": "a calculated one from the Materials Project"}, "values": {"resistivity_300K_microohm_cm": 22, "resistivity_by_axis_300K_microohm_cm": {"a": 17, "c": 56}, "resistivity_rise_300K_percent_per_K": 0.35, "resistivity_77K_microohm_cm": 4.3, "resistivity_of_8nm_wire_along_best_of_three_axes_300K_microohm_cm": 39, "current_weighted_mean_free_path_300K_nm": 12, "drude_lifetime_300K_fs": 18, "electronic_thermal_conductivity_by_wiedemann_franz_300K_W_per_m_K": 33, "plasma_energy_eV": 3.5, "plasma_energy_by_axis_eV": {"a": 4.0, "c": 2.3}, "root_mean_square_fermi_speed_1e6_m_per_s": 0.64, "states_of_both_spins_at_fermi_level_per_eV_per_atom": 0.27, "electron_phonon_coupling_lambda": 0.25, "transport_electron_phonon_coupling": 0.23, "phonon_energy_below_which_half_of_the_transport_coupling_lies_meV": 12, "phonon_energy_below_which_half_of_the_resistivity_at_77K_lies_meV": 10}, "ground_state": {"method": "r²SCAN+rVV10", "program": "dft", "energy_above_hull_meV_per_atom": 0, "magnetic_order": "none"}, "notes_on_the_results": {"notes": ["The values aren't for the structure given, but for the one to which it relaxes again in PBEsol without dispersion forces or spin–orbit coupling, where its volume is 2.5% smaller and its cell's proportions change by 3%.", "In μΩ cm, the resistivity is 1207 times the transport coupling, λ_tr, over the square of the plasma energy in eV, times 0.98 for how fully 300 K excites the phonons, and times 1.01 for the rest: the current favours the states that scatter least, and the bands change within kT of the Fermi level. The rise with temperature and the value at 77 K are by Ziman's formula, which at 77 K lay 10 to 80% above the full Boltzmann equation in our tests.", "The mean free path isn't scaled to the converged plasma energy, and its convergence with the mesh for the Fermi surface wasn't checked. With an eighth of the points on the mesh for the Fermi surface, the resistivity comes out 1% higher, and the wire's differs by under 1%. The full mesh's density of states is within 3% of the converged one. The phonons' own mesh wasn't refined. At q = (0, 0, 1.5) and q = (0.5, 0, 0.5) in the reciprocal axes of the cell that is given, where a distortion would double the primitive cell, the phonons are merely interpolated, so an instability there could be missed.", "The remaining notes are on the crystal's structure and ground state.", "The crystal's relaxation began in space group C2/m with 10 atoms in the primitive cell, and ended within 0.03 Å of the higher symmetry of space group R-3m."]}, "run_times": {"this_property": ["PBEsol single point (10 atoms, 49 k-points): 5 s on 4 vCPUs (Intel Xeon).", "PBEsol relaxation (10 atoms, 196 k-points, 7 steps): 28 s on 4 vCPUs (Intel Xeon).", "PBEsol relaxation (10 atoms, 400 k-points, 4 steps): 20 s on 16 vCPUs (Intel Xeon).", "PBEsol+SOC DFPT electron–phonon coupling with its ground state, Boltzmann resistivity and Eliashberg equations (10 atoms, 128 k-points, 16-point q-mesh, 3,456-point fine k- and q-mesh): 93 min on 60 vCPUs (Intel Xeon).", "Together these used 93 vCPU-hours."]}}